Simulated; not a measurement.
{"what": "The least recoil energy that knocks Mo off a surface, as in sputtering and in the ion step of plasma atomic layer etching", "surface": "bare Mo(100), then modified (added S: 2 in the cell, or 2.5 per nm²)", "kick": "It's given to the Mo atom, along the outward normal.", "series": "Other records change the material, its ending, the modifier, its coverage, the kicked atoms or the angle.", "method": "Born–Oppenheimer molecular dynamics in plane-wave PAW DFT, with r²SCAN in VASP, a cutoff of 400 eV and no dipole correction. It has a shifted 2×2 mesh, Gaussian smearing of 0.2 eV, whose free energy it follows, and the PAW files Mo and S.", "search": "The kicked atoms are given one common velocity, and the rest start still, at 0 K. Velocity Verlet moves them on VASP's forces, with no thermostat and a time step that keeps each move under about 0.1 Å. As bonds stretch, the electrons are solved again from spin-polarised starts, and a lower state is taken. A trial near the threshold then goes back to about where that state became the lower. The energy that it still gains is added to the outward motion of the kicked atoms and their ligands. A trial ends once the leading atom has turned back, or has come clear, with whatever it carries, by 2.5 Å more than the covalent radii's sum and at least 4 Å, or by 0.8 Å less once it's over the whole slab and pulled by under 0.2 eV/Å. One that does neither in 1.6 ps or 700 steps, or that nears the slab's next image, counts as not leaving. One that is clear counts as leaving if it has energy to spare. That is its kinetic energy along the normal, less the binding that remains and the numerical drift of the total energy, of which a hot molecule, or one with atoms that weren't kicked, is charged only its rise's share. The binding comes from the slab and the fragment calculated apart, each neutral and as it stands. Kicks are tried until one that takes it off and one that doesn't lie within 6%. That assumes that a stronger kick never does less, which can fail where the atom runs into others or can take them with it. Where that seemed likely, a weaker kick was tried too.", "limits": "This is one site and one direction, and counts only the first flight. What leaves is taken to be neutral, and the electrons stay in their lowest state that was found. Their total spin is free to change, which a real flight may be too quick for, and would then cost more. There are no vibrations, which would spread the threshold, and no spin–orbit coupling, which would lower it for a heavy open-shell atom. It isn't the ion energy at which sputtering begins, since an ion passes on only part of its energy, and that has to be turned outwards.", "check_against_measurements": "Three thresholds in r²SCAN were checked against electron-beam damage. A threshold's largest part is the energy to free an atom, which was checked by 24 elements' cohesive energies, without zero-point or spin–orbit terms. In r²SCAN those are a mean of 0.36 eV (6%) off, and the differences between elements 0.51 eV (25%), of which 94% have the right sign. The three thresholds meet the marks that were set beforehand, but those differences miss theirs, of 20%, so a comparison between elemental solids is rough. Mo's own cohesive energy is 5.70 eV, 16.5% under the measured one (Kittel, 2005). Its bonds to other elements weren't checked.", "slab": "Mo₅₆S₂, over 79 Å². The slab was cut from the bulk crystal, with 7 atomic layers. The lowest 2 are held at the bulk's places. The modified layer is the lowest, in r²SCAN+rVV10 in our DFT code, of those that learned potentials proposed after 7,406 trial structures. A plasma leaves a layer that is less ordered, and often thicker. Its lattice is r²SCAN+rVV10's, from our DFT code. Its free atoms were relaxed in r²SCAN in VASP, to a largest force of 0.04 eV/Å.", "threshold_in_r²SCAN": {"eV": 6.86, "between_eV": [6.679, 7.046], "found": "as the middle of those two kicks, to within 2.7%", "the_Mo_leaves_just_above_it_as": "Mo", "ratio_to_the_frozen_removal_energy": 1.04}, "the_kicked_atoms": {"about": "In r²SCAN, before the kick. Bonds are judged by distance, up to 1.25 times the covalent radii's sum, but none is counted between a compound's cations, and only one for an H on a non-metal. Bader's charges scatter by about 0.1 e between like atoms.", "kicked_mass_Da": 96.0, "depth_of_the_Mo_under_the_highest_atom_Å": 0.98, "bonds_to_the_rest_Å": {"Mo–Mo": [2.59, 2.66, 2.67, 2.78, 2.98, 2.99, 3.06, 3.3, 3.31], "Mo–S": [2.54]}, "Bader_charges_e": {"the_kicked_Mo": 0.11, "mean_of_the_atoms_that_hold_it": {"Mo": 0.09, "S": -1.01}}}, "frozen_removal_energy": {"about": "The energy to take the kicked atoms far away with every atom frozen, theirs and the slab's, as single points on the r²SCAN structure. The slab and the free atoms are each neutral, and each the lowest that a few starting spins led to. The other methods start from r²SCAN's electronic states, and only rVV10 has long-range dispersion. Nothing relaxes, so it's more than a desorption energy.", "eV": {"r²SCAN": 6.57, "r²SCAN+rVV10": 6.97, "PBEsol": 8.27, "RPBE": 6.44}, "the_methods": "agree that it costs energy", "spread_eV": 1.82, "spread_%_of_r²SCAN's": 27.7, "moments_in_r²SCAN_μB": {"free Mo": 6, "the slab that is left": 0.03}}, "trials_in_r²SCAN": [{"kick_eV": 6.679, "outcome": "the Mo turned back", "after_fs": 514, "steps_calculated": 129, "highest_rise_Å": 4.44, "gained_by_changes_of_spin_state_eV": 0.04, "drift_of_the_total_energy_%_of_the_kick": -0.1}, {"kick_eV": 7.046, "outcome": "Mo leaves", "after_fs": 282, "steps_calculated": 75, "highest_rise_Å": 4.7, "kinetic_energy_along_the_normal_eV": 0.36, "binding_that_remains_eV": 0.13, "spare_eV": 0.24, "gained_by_changes_of_spin_state_eV": 0.04, "drift_of_the_total_energy_%_of_the_kick": -0.2}, {"kick_eV": 9.502, "outcome": "Mo leaves", "after_fs": 148, "steps_calculated": 54, "highest_rise_Å": 4.49, "kinetic_energy_along_the_normal_eV": 2.87, "binding_that_remains_eV": 0.14, "spare_eV": 2.76, "gained_by_changes_of_spin_state_eV": 0.26, "drift_of_the_total_energy_%_of_the_kick": -0.2}], "the_slowest_flight_that_left": {"about": "In r²SCAN, after the kick of 7.046 eV. The rise, the kinetic energy and the pull are along the normal, for the centre of mass of the kicked atoms with any ligands that hung on them, less any that have broken away. Their moment is that within the PAW spheres, which hold only part of it.", "columns": ["fs", "rise_Å", "kinetic_energy_eV", "the_cell's_potential_energy_eV", "pull_back_eV_per_Å", "moment_μB"], "rows": [[15.13, 0.55, 5.85, 1.18, 3.59, 0.0], [31.7, 1.08, 4.45, 2.48, 2.63, 3.01], [47.5, 1.53, 3.37, 3.43, 2.25, 3.68], [69.68, 2.05, 2.31, 4.43, 1.78, 4.11], [95.03, 2.55, 1.55, 5.15, 1.31, 4.32], [124.76, 3.02, 1.04, 5.61, 0.85, 4.44], [162.98, 3.52, 0.72, 5.93, 0.47, 4.51], [209.69, 4.04, 0.51, 6.2, 0.26, 4.54], [260.65, 4.52, 0.4, 6.26, 0.21, 4.56]], "hardest_pull_eV_per_Å": 3.59, "at_a_rise_of_Å": 0.55, "as_Mo_comes_clear": {"angle_from_the_normal_deg": 30, "kinetic_energy_of_its_sideways_motion_eV": 0.12, "kinetic_energy_of_the_slab_eV": 0.33, "largest_move_of_an_atom_of_the_slab_Å": 0.28}}, "least_energy_of_a_particle_that_could_give_the_kick": {"about": "By the kinematics of one elastic head-on collision, from the r²SCAN threshold. They hold only for one direct hit from behind the atom, as by an electron that has crossed a thin foil, and aren't thresholds for a plasma's ions.", "an_ion_eV": {"He": 44.6, "Ne": 11.9, "Ar": 8.27, "Kr": 6.89, "Xe": 7.03}, "an_electron_keV": 243.0}, "tests_of_the_method": {"The frozen removal energy in r²SCAN on a shifted 4×4 mesh": {"eV": 6.62, "difference_eV": 0.04, "difference_%": 0.7}}, "structure": {"about": "In Å, with atoms counted from 0.", "cell": [[8.893, 0.0, 0.0], [0.0, 8.893, 0.0], [0.0, 0.0, 24.4]], "symbols": ["Mo", "Mo", "Mo", "Mo", "Mo", "Mo", "Mo", "Mo", "Mo", "Mo", "Mo", "Mo", "Mo", "Mo", "Mo", "Mo", "Mo", "Mo", "Mo", "Mo", "Mo", "Mo", "Mo", "Mo", "Mo", "Mo", "Mo", "Mo", "Mo", "Mo", "Mo", "Mo", "Mo", "Mo", "Mo", "Mo", "S", "Mo", "Mo", "Mo", "Mo", "Mo", "Mo", "Mo", "Mo", "Mo", "Mo", "Mo", "Mo", "Mo", "Mo", "Mo", "Mo", "Mo", "Mo", "Mo", "Mo", "S"], "positions": [[0.0, 2.223, 2.0], [2.223, 4.446, 2.0], [0.0, 6.67, 2.0], [2.223, 0.0, 2.0], [4.446, 2.223, 2.0], [6.67, 4.446, 2.0], [4.446, 6.67, 2.0], [6.67, 0.0, 2.0], [0.0, 0.0, 3.572], [2.223, 2.223, 3.572], [0.0, 4.446, 3.572], [2.223, 6.67, 3.572], [4.446, 0.0, 3.572], [6.67, 2.223, 3.572], [4.446, 4.446, 3.572], [6.67, 6.67, 3.572], [-0.003, 6.67, 5.103], [2.223, 0.003, 5.103], [0.003, 2.223, 5.103], [2.223, 4.443, 5.103], [0.0, 4.446, 6.707], [2.223, 6.669, 6.719], [0.0, 0.0, 6.707], [2.223, 2.223, 6.683], [0.005, 2.223, 8.251], [2.223, 4.442, 8.251], [-0.004, 6.67, 8.251], [2.223, 0.005, 8.25], [0.001, 0.0, 9.853], [2.223, 2.223, 9.811], [-0.001, 4.446, 9.854], [2.223, 6.67, 9.803], [-0.113, 6.673, 11.313], [2.222, 0.112, 11.313], [0.115, 2.227, 11.314], [2.222, 4.331, 11.314], [2.224, 6.669, 12.297], [4.443, 11.116, 5.103], [6.67, 4.449, 5.103], [4.449, 6.67, 5.103], [6.67, 8.89, 5.103], [4.447, 8.893, 6.707], [6.67, 11.116, 6.719], [4.446, 4.446, 6.707], [6.67, 6.669, 6.683], [4.451, 6.67, 8.251], [6.67, 8.888, 8.251], [4.442, 11.116, 8.251], [6.67, 4.451, 8.25], [4.447, 4.446, 9.853], [6.67, 6.669, 9.811], [4.446, 8.893, 9.854], [6.67, 11.116, 9.803], [4.333, 11.12, 11.313], [6.668, 4.559, 11.313], [4.561, 6.673, 11.314], [6.669, 8.777, 11.314], [6.67, 11.115, 12.297]], "held_atoms": [0, 1, 2, 3, 4, 5, 6, 7, 8, 9, 10, 11, 12, 13, 14, 15], "kicked_atoms": [32], "direction_of_the_kick": [0, 0, 1], "moves_of_over_0.2_Å_by_the_end_of_the_trial_at_7.046_eV": {"Mo 32": [-1.08, 0.01, 4.7], "S 36": [0.26, 0.0, 0.06], "Mo 53": [0.28, -0.01, 0.04], "Mo 54": [-0.2, -0.05, 0.04], "Mo 55": [0.25, -0.01, 0.05], "Mo 56": [-0.21, 0.05, 0.03], "S 57": [0.13, 0.0, 0.17]}}, "run_times": ["r²SCAN relaxation in VASP (58 atoms): 1,839 s on 32 vCPUs (AMD EPYC).", "single point in VASP (r²SCAN), 6 runs (57 to 58 atoms): 126 to 3,530 s each on 32 vCPUs (AMD EPYC, Intel Xeon).", "single points of a free atom or molecule in VASP, in several spin states (r²SCAN) (1 atoms): 260 s on 16 vCPUs (AMD EPYC).", "a leg of a r²SCAN trajectory in VASP, 12 runs (58 atoms): 2,168 to 9,155 s each on 32 vCPUs (AMD EPYC, Intel Xeon).", "single points in VASP (r²SCAN, r²SCAN+rVV10, PBEsol, RPBE), 2 runs (57 to 58 atoms): 259 to 266 s each on 32 vCPUs (AMD EPYC).", "single points of a free atom or molecule in VASP, in several spin states (r²SCAN, r²SCAN+rVV10, PBEsol, RPBE) (1 atoms): 277 s on 16 vCPUs (AMD EPYC).", "r²SCAN single point in VASP, with Bader's charges by critic2 (58 atoms): 239 s on 32 vCPUs (AMD EPYC)."]}